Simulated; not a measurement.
{"formula": "AlP", "space_group": "F-43m", "property": "a first look at the phonon spectrum and its stability", "method": {"name": "harmonic phonons in a learned potential, starting from the crystal as relaxed in r²SCAN", "program": "the learned potential PET-OMAD", "settings": {"potential": "PET-OMAD"}, "run_in": "PET-OMAD", "by_quantity": ["standard entropy: PET-OMAD, harmonic, on a structure that the potential relaxed and DFT didn't, at 298 K", "heat capacity: PET-OMAD, harmonic, at constant volume, on a structure that the potential relaxed and DFT didn't, at 298 K", "highest phonon at Γ without LO–TO splitting: PET-OMAD, harmonic, on a structure that the potential relaxed and DFT didn't"], "in_general": "The potential, and not DFT, relaxes the crystal. Force constants come from moving each atom in a supercell. A potential has no electric fields or spins, so the LO–TO splitting is missing. In PET-MAD, 14 of 217 non-magnetic crystals known at room temperature have imaginary modes, and nine in ten of the stable ones' entropies lie within 8% of measured ones (CRC Handbook; Robie and Hemingway, 1995). The potential gives the forces, and no DFT is run. Our own scripts relax the crystal, and find the force constants and frequencies at the calculated wavevectors. phonopy interpolates, and the scripts sum over its modes."}, "notes": ["Dispersion: every mode's frequency in cm⁻¹ along three lines from Γ, in the reciprocal axes of the conventional cell, up to the wave that doubles the primitive cell. A point with * is interpolated."], "structure": {"cell": {"a": 5.479}, "sites": [["Al", "4a", 0, 0, 0], ["P", "4c", 0.25, 0.25, 0.25]], "relaxed_in": "r²SCAN", "starting_structure": "a measured one from the Crystallography Open Database"}, "values": {"has_no_imaginary_phonon_by_a_learned_potential": true, "lowest_optical_phonon_at_Γ_(negative_if_imaginary)_by_a_learned_potential_in_cm⁻¹": 431, "highest_phonon_at_Γ_without_the_LO_shift_by_a_learned_potential_in_cm⁻¹": 431, "lowest_phonon_among_the_waves_that_double_the_cell_(negative_if_imaginary)_by_a_learned_potential_in_cm⁻¹": 99, "most_imaginary_phonon_(negative_or_0_if_there_is_none)_by_a_learned_potential_in_cm⁻¹": 0, "top_of_the_phonon_spectrum_by_a_learned_potential_in_cm⁻¹": 470, "mean_phonon_frequency_by_a_learned_potential_in_cm⁻¹": 295, "ratio_of_the_lowest_phonon_gap's_upper_edge_to_its_lower_(1_if_there_is_no_gap)_by_a_learned_potential": 1, "zero-point_energy_by_a_learned_potential_in_meV_per_atom": 55.0, "vibrational_entropy_at_298_K_by_a_learned_potential_in_J/(K·mol_of_atoms)": 21.6, "harmonic_heat_capacity_at_298_K_by_a_learned_potential_in_J/(K·mol_of_atoms)": 20.7}, "notes_on_the_results": {"notes": ["Harmonic phonons in the learned potential PET-OMAD, which learned PBEsol, from moving each atom in a supercell at least 18 Å across. The potential itself relaxed the crystal, to 20.47 Å³ per atom, and every value here is for that structure, which DFT didn't relax. The potential has no electric fields, so a polar insulator's LO–TO splitting is missing, and the top of its spectrum may be too low.", "Stability: no mode is imaginary at the wavevectors that were calculated, and the interpolation finds none between them, though it can miss a weak instability to a uniform strain.", "At Γ the optical modes are at 431 (×3) cm⁻¹. The whole spectrum's top is 470 cm⁻¹.", "On the zone's boundary, where a wave doubles the cell, the lowest mode at each point is 99 cm⁻¹ at L and 135 cm⁻¹ at X. The softest has 52% of its kinetic energy on P and 48% on Al, and moves the atoms mostly across the wavevector.", "The spectrum has no gap wider than 6 cm⁻¹.", "The mean frequency is 295 cm⁻¹. By element it is 299 for Al and 291 for P. At 298 K the root-mean-square displacement along one axis is 0.090 Å for Al and 0.085 Å for P.", "The zero-point energy is 55.0 meV per atom, and the vibrational free energy, with it, is 25 meV per atom at 298 K, −69 at 600 K and −252 at 1000 K. At 298 K the entropy is 21.6 and the heat capacity at constant volume 20.7 J/(K·mol of atoms), which is 83% of 3R. These leave out anharmonicity, thermal expansion and any part of the electrons or spins.", "Along (ζ, 0, 0), ζ = 0: 0 (×3), 431 (×3); ζ = 1/4*: 75 (×2), 105, 427 (×2), 458; ζ = 1/2: 113 (×2), 209, 411 (×2), 462; ζ = 3/4*: 129 (×2), 296, 404 (×2), 428; ζ = 1: 135 (×2), 344, 401, 403 (×2).", "Along (ζ, ζ, 0), ζ = 0: as above; ζ = 1/4: 71, 99, 155, 420, 423, 470; ζ = 1/2: 118, 171, 259, 393, 410, 432; ζ = 3/4: 134, 186, 320, 363, 404, 421; ζ = 1: 135 (×2), 344, 401, 403 (×2).", "Along (ζ, ζ, ζ), ζ = 0: as above; ζ = 1/8*: 54 (×2), 105, 429 (×2), 454; ζ = 1/4*: 84 (×2), 198, 424 (×2), 456; ζ = 3/8*: 95 (×2), 287, 414, 419 (×2); ζ = 1/2: 99 (×2), 329, 390, 418 (×2)."]}, "run_times": {"this_calculation": ["The learned potential PET-OMAD, relaxation, and finite-displacement phonons in a supercell (256 atoms, 12 displacements): 14 s on 4 vCPUs (AMD EPYC).", "phonopy, phonon spectrum and thermal properties from given force constants (2 atoms): 2 s on 4 vCPUs (AMD EPYC).", "phonopy, phonon dispersion from given force constants (2 atoms): 2 s on 4 vCPUs (AMD EPYC).", "Together these used 72 vCPU-seconds."]}}